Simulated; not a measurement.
{"material": "Ni₁₃In₉ with Zn on 3 of 13 Ni sites and Pb on 2 of 9 In sites", "family": "alloyed compounds of solder joints and wire bonds", "design": {"compound": "Ni13In9", "pad_additive": "Zn", "pad_percent": 20, "solder_additive": "Pb", "solder_percent": 20}, "formula": "Ni10Zn3In7Pb2", "started_from": "a structure of the plain compound from a list of calculated crystals, which a learned potential may have relaxed", "space_group_of_that_start": "C2/m", "method": "r²SCAN, at 0 K, with the cell and atoms relaxed and without spin–orbit coupling", "check_against_measurements": {"summary": "For plain compounds the change of volume passed its check against diffraction, where differences between two missed by 1.6 percentage points (root mean square, 106 crystals), or 2.1 for those of Fe and Co (19). So did an additive's effect on it in alloys without Fe or Co, missing by 0.8 in 10 series. The heat was compared with calorimetry on 52 crystals, and on 11 additions, whose effects it missed by 3.7 kJ for each mole of atoms, against a bar of 2.5, and the energy above rivals is unchecked.", "properties": {"change of volume": {"bar": "missed, with an error in an additive's effect of 1.01 percentage points in alloys with Fe or Co, the only ones that missed, against a bar of 1 and 1.7 for predicting no change", "least_change_taken_as_resolved": "2.2 percentage points"}, "heat of reaction": {"bar": "missed, with an error in a change of 11 kJ for each mole of atoms, against a bar of 8 and 27 for predicting no change", "least_change_taken_as_resolved": "11.1 kJ/mol of atoms"}}}, "warnings": "The compound is in the lowest of the ordered structures that were tried, which isn't always the one that is known, and it may form only when hot or under pressure. Most measured compounds of Cu, Ni, Fe and Co give out more heat than is calculated, so a positive heat needn't mean that one doesn't form. The rivals are the elements and a list of binary compounds, calculated in the same way, with no solid solutions or ternary compounds. Phonons aren't tested.", "volume_change_on_forming_from_the_solid_elements_percent": -13.46, "heat_of_formation_kJ_per_mole_of_atoms": -7.33, "energy_above_its_rivals_kJ_per_mole_of_atoms": 13.0, "rivals_lowest_mixture_by_shares_of_the_atoms": {"Pb": 0.091, "NiIn": 0.636, "NiZn": 0.273}, "largest_move_of_an_atom_on_relaxing_angstrom": 0.36, "largest_strain_of_the_cells_shape_percent": 1.0, "passes_the_test_of_stability": false, "test_of_stability": "On relaxing, no atom moves by over 0.6 Å and the cell's shape strains by at most 12%. The crystal also lies at most 5 kJ for each mole of atoms above its rivals, or, if the compound without additives already lies above its own rivals, at most 5 kJ more than that.", "volume_cubic_angstrom_per_atom": 15.526, "density_g_per_cm3": 9.729, "structure_before_relaxing": {"cell_angstrom": [[6.8247, 0.0, 0.0], [-1.4782, 6.6627, 0.0], [-2.6793, -3.3265, 7.5198]], "symbols": ["In", "In", "In", "Pb", "Pb", "In", "In", "In", "In", "Ni", "Zn", "Ni", "Ni", "Ni", "Ni", "Ni", "Ni", "Ni", "Ni", "Ni", "Zn", "Zn"], "fractional_positions": [[0.02188, 0.75256, 0.1928], [0.55794, 0.82403, 0.38197], [0.95373, 0.71295, 0.66668], [0.44024, 0.17093, 0.1928], [0.04627, 0.28705, 0.33332], [0.5, 0.5, 0.0], [0.97812, 0.24744, 0.8072], [0.55976, 0.82907, 0.8072], [0.44206, 0.17597, 0.61803], [0.2183, 0.45364, 0.1564], [0.5, 0.5, 0.5], [0.22005, 0.45583, 0.67587], [0.70276, 0.93809, 0.1564], [0.77995, 0.54417, 0.32413], [0.23508, 0.73508, 0.5], [0.241, 0.73935, 0.98035], [0.29724, 0.06191, 0.8436], [0.759, 0.26065, 0.01965], [0.7817, 0.54636, 0.8436], [0.76492, 0.26492, 0.5], [0.0, 0.0, 0.0], [0.0, 0.0, 0.5]]}, "structure_after_relaxing": {"cell_angstrom": [[6.808, 0.0654, -0.0007], [-1.4108, 6.6638, 0.0026], [-2.7051, -3.3572, 7.5128]], "symbols": ["In", "In", "In", "Pb", "Pb", "In", "In", "In", "In", "Ni", "Zn", "Ni", "Ni", "Ni", "Ni", "Ni", "Ni", "Ni", "Ni", "Ni", "Zn", "Zn"], "fractional_positions": [[0.01246, 0.70452, 0.17453], [0.5334, 0.83264, 0.36656], [0.98148, 0.68694, 0.66594], [0.46246, 0.16037, 0.17778], [0.03016, 0.30548, 0.33248], [0.50136, 0.50331, 3e-05], [0.98751, 0.30258, 0.82602], [0.51775, 0.83596, 0.8232], [0.48144, 0.16603, 0.64547], [0.24764, 0.44287, 0.16913], [0.51519, 0.51446, 0.51448], [0.24195, 0.42799, 0.67209], [0.73604, 0.92115, 0.16684], [0.76515, 0.56675, 0.3284], [0.23921, 0.7397, 0.49759], [0.23791, 0.73896, 0.98311], [0.25984, 0.0801, 0.82712], [0.75311, 0.25571, 0.01334], [0.75422, 0.57211, 0.83148], [0.76171, 0.26106, 0.50195], [-0.02058, -0.01304, -0.02194], [0.00059, -0.00571, 0.50444]]}, "additives_sites": "One ordered arrangement, the lowest that the learned potential PET-MAD found on relaxing candidates. It also gave the starting volume.", "run_times": ["search of arrangements with the learned potential PET-MAD (22 atoms): 77 s on 16 vCPUs (AMD EPYC).", "r²SCAN relaxation of the cell (22 atoms): 3,655 s on 16 vCPUs (Intel Xeon).", "r²SCAN relaxation of the cell (22 atoms): 1,233 s on 60 vCPUs (Intel Xeon).", "r²SCAN bands in the DFT code (22 atoms): 100 s on 60 vCPUs (Intel Xeon)."]}